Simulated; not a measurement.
{"formula": "NiTi2O5", "space_group": "C2/c", "property": "effective masses", "method": {"name": "r²SCAN+U without spin–orbit coupling or phonons, as the bare bands' conductivity masses, averaged over each edge's carriers at 300 K", "program": "The DFT code and BoltzTraP2 26.3.1"}, "notes": ["A carrier's mass is the harmonic mean over directions.", "The distance to the next band is the least at one k-point, among the states within 0.1 eV of the edge.", "The moments are held in their order, which a real crystal may have lost at 300 K. Another order, even of nearly the same energy, can halve or double a heavy mass.", "These masses can depend strongly on the U, and with the same U two codes differed by a quarter in one of our tests. Real carriers in such a crystal may hop as small polarons, which are left out.", "The remaining notes are on the crystal's structure and ground state.", "In our tests on oxides of divalent Mn or Ni, the gap in r²SCAN with a U was mostly too narrow, by up to 1.8 eV.", "r²SCAN+U can choose the wrong magnetic order, or give one to a crystal that really has none."], "caution": "Some of these results are doubtful; see the notes after them.", "structure": {"cell": {"a": 10.058, "b": 5.075, "c": 7.018, "beta": 110.77}, "sites": [["Ni", "4a", 0, 0, 0], ["Ti", "8f", 0.1339, 0.4853, 0.2213], ["O", "4e", 0, 0.2134, 0.25], ["O", "8f", 0.0857, 0.3525, 0.945], ["O", "8f", 0.1933, 0.1705, 0.6623]], "relaxed_in": "r²SCAN+U (U = 2.4 eV on Ni and 1.4 eV on Ti)", "starting_structure": "a calculated one from the Open Quantum Materials Database"}, "values": {"electron_mass_mₑ": 2.8, "electron_masses_by_direction_mₑ": {"at 11° from c": 1.5, "at 11° from the normal to the bc plane": 4.8, "along b": 5.2}, "electron_density_of_states_mass_mₑ": 5.0, "effective_density_of_conduction_states_at_300_K_per_cm3": 2.8e+20, "distance_to_the_next_conduction_band_of_its_spin_eV": 0.0, "hole_mass_mₑ": 7.8, "hole_masses_by_direction_mₑ": {"at 3° from c": 5.5, "along b": 6.1, "at 3° from the normal to the bc plane": 26}, "hole_density_of_states_mass_mₑ": 17, "effective_density_of_valence_states_at_300_K_per_cm3": 1.7e+21, "distance_to_the_next_valence_band_of_its_spin_eV": 0.0}, "ground_state": {"method": "r²SCAN+U", "program": "dft", "energy_above_hull_meV_per_atom": 18, "magnetic_order": "antiferromagnetic"}, "notes_on_the_results": {"notes": ["The magnetic cell is twice as large as the crystal's primitive cell. That folds the bands, so the next band can be the same one, brought from another wavevector."], "on_the_method": {"known_error": "We have no test on magnets or on bands as narrow as its holes', whose masses depend strongly on the functional and the U, and whose real carriers often hop as small polarons."}}, "run_times": {"this_property": ["r²SCAN+U single point with band energies, 9 runs (32 atoms, 120 k-points, spin-polarised): from 18 s (bands at 2 k-points) to 59 s (bands at 255 k-points) on 16 vCPUs (AMD EPYC), summing to 6.8 min.", "BoltzTraP2, band interpolation and Boltzmann transport (32 atoms, 26 bands, 619 irreducible k-points): 42 s on 4 vCPUs (AMD EPYC).", "Together these used 1.9 vCPU-hours."]}}